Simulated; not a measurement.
{"formula": "Rb2PtCl6", "space_group": "Fm-3m", "property": "point defect", "of": {"defect": "O on Cl's site"}, "method": {"name": "HSE06 supercell at one k-point, with the atoms held where r²SCAN+rVV10 left them after a search in PBEsol, and corrected for its size", "program": "VASP 6.6.1, with our DFT code for the band gap and the permittivities, and pydefect 0.10.1 for the correction"}, "notes": ["Charges from +1 to −1 were calculated, in a supercell of 54 atoms whose images lie 12.0 Å apart. There, at one mean-value k-point, away from Γ, VASP relaxed eleven defect structures with PBEsol, and then, with r²SCAN+rVV10, the best at each charge that the defect held. A relaxation stops, often at its first step in the second functional, once it is predicted to gain under 4 meV more in the first or 8 meV in the second, and that gain is counted. One that runs out of steps may have up to 50 meV left. The size correction (after Kumagai and Oba) uses a static permittivity of 5.4.", "Each charge's spin was chosen at a k-point that splits degenerate levels, and in PBEsol unless another came close there, so a higher one may be the true one. Only the nearest neighbours are listed, so longer bonds may be left out.", "In such a compound of Pt, HSE06's gap may be too wide as well as too narrow, and the levels' depths err with it.", "The remaining notes are on the crystal's structure and ground state.", "In our tests on compounds of Rh, Ir, Pd, Pt or Au with oxygen or a halogen, the gap in r²SCAN+rVV10 was typically 30 to 50% narrower than HSE06's, which may itself be too wide.", "With spin–orbit coupling a gap in r²SCAN+rVV10 is usually too narrow, so it needn't be nearer the real one than the gap without."], "caution": "Some of these results are doubtful; see the notes after them.", "structure": {"cell": {"a": 9.824}, "sites": [["Rb", "8c", 0.25, 0.25, 0.25], ["Pt", "4a", 0, 0, 0], ["Cl", "24e", 0.2374, 0, 0]], "relaxed_in": "r²SCAN+rVV10", "starting_structure": "a measured one from the Crystallography Open Database"}, "values": {"host_band_gap_eV": 3.15, "stable_charges": [1, 0], "transition_levels": [{"charges": "+1/0", "above_valence_band_eV": 0.22, "below_conduction_band_eV": 2.93}]}, "ground_state": {"method": "r²SCAN+rVV10", "program": "our DFT code", "energy_above_hull_meV_per_atom": 0, "magnetic_order": "none"}, "notes_on_the_results": {"notes": ["VASP then ran HSE06 on three of the defect's structures and on the perfect cell, with the atoms held. Those are the states that were stable in r²SCAN or might become so, and the hybrid hasn't tested any other charge. The valence-band top is the perfect cell's highest level, moved by r²SCAN's step from its k-point to the true top, and the gap of 3.2 eV is HSE06's by our DFT code. These values leave out spin–orbit coupling, which narrows the ground state's gap by 0.14 eV.", "As the Fermi level rises through the gap, the defect's charge goes from +1 to 0. (+1/0) lies 0.22 eV above the valence-band top and 2.93 eV below the conduction-band bottom. No negative state was found to be stable in the gap (though the crossing (0/−1) lies only 0.06 eV inside the conduction band).", "Counting from the valence-band top, the study from r²SCAN+rVV10's energies, in the same gap, has (+1/0) at 0.68 eV; (0/−1) at 3.07 eV.", "At a charge of 0, with one unpaired electron and 89% of the atoms' spin on one O, it has 1 Pt at 1.92 Å, where Cl had 1 Pt at 2.33 Å, and lies 0.4 Å off the site. At a charge of +1, with two unpaired electrons and 94% of the atoms' spin on one O and one Pt, it has 1 Pt at 1.85 Å, where Cl had 1 Pt at 2.33 Å, and lies 0.4 Å off the site.", "At a charge of +1, HSE06 leaves a force of 0.8 eV/Å, net of any in the perfect cell, on an atom, so that state might gain up to some tenths of an eV by relaxing."], "on_the_method": {"known_error": "Only two deep acceptors' levels were checked, which were 0.06 and 0.13 eV deeper than measured."}}, "run_times": {"this_property": ["Our DFT code, r²SCAN single point, 2 runs (9 atoms): 5 s (4×4×4 k-mesh) and 9 s (6×6×6 k-mesh) on 4 vCPUs (AMD EPYC).", "Our DFT code, r²SCAN single point with band energies, 2 runs (9 atoms, 4×4×4 k-mesh): 6 s (bands at 3 k-points) and 9 s (bands at 20 k-points) on 4 vCPUs (AMD EPYC).", "Our DFT code, HSE06 single point (9 atoms, 4×4×4 k-mesh): 18 s on 16 vCPUs (AMD EPYC).", "Our DFT code, r²SCAN single point with band energies (9 atoms, 5×5×5 k-mesh, bands at 4 k-points): 9 s on 4 vCPUs (AMD EPYC).", "Our DFT code, r²SCAN DFPT Γ-point phonons, permittivity and Born charges with their ground state (9 atoms, 4×4×4 k-mesh, further k-points of its own for the field's response): 18 s on 16 vCPUs (AMD EPYC).", "pydefect, finite-size charge corrections, 12 runs: 2 to 4 s each on 4 vCPUs, summing to 26 s.", "Its runs, timed or not, include those on the perfect crystal, and the semilocal search for the defect's structures."]}}